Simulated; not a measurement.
{"formula": "NaTaS3", "space_group": "C2/c", "property": "orbital make-up of the electronic states", "method": {"name": "r²SCAN, with Löwdin's projections of the states", "program": "our DFT code", "known_error": "In our tests on 61 crystals, our DFT code and VASP agreed within 0.05 eV on a centre and 1 point on a share nine times in ten, but another choice of orbitals often changes a share by 10 to 60% of itself, and typically moves a centre by 0.1 eV, or by 0.3 for an early metal's d and 0.7 for a metal's p."}, "notes": ["Our DFT code projects the states on free atoms' orbitals, made orthogonal by Löwdin's method, and our own script averages over energy, so counts and shares are approximate.", "A shell's centre is the mean energy of the middle 80% of its filled states, over all its element's atoms, and its marks are the means around their 10% and 90% points. Its count includes its share of the bonds, so a formally empty shell has one too.", "Energies are from the valence-band top, and states are counted down to −17 eV. A shell may have gaps between its marks, so its centre is a mean and needn't be a level. Weight in a distant band can pull a mark far out, and the centre too.", "The shares of the highest filled and the lowest empty state are means over any states that are degenerate with them. Those within 0.3 eV can differ, since a flatter band nearby can outweigh that state.", "The rest of the states lies in shells that aren't named, such as most elements' outer s, or in no orbital, as between the atoms. Most metals' empty p shells aren't projected on, so their neighbours' counts and shares take in part of that weight.", "These states are calculated without spin–orbit coupling, which would split Ta 5d.", "The remaining notes are on the crystal's structure and ground state.", "The gap in r²SCAN is typically 20 to 30% too narrow, by our tests."], "caution": "The crystal's structure or ground state is in some doubt; see the notes after the results.", "structure": {"cell": {"a": 13.45, "b": 10.802, "c": 6.343, "beta": 99}, "sites": [["Na", "4e", 0, 0.1126, 0.25], ["Na", "4e", 0, 0.7255, 0.25], ["Ta", "8f", 0.2446, 0.0787, 0.0294], ["S", "8f", 0.1372, 0.0712, 0.6468], ["S", "8f", 0.1476, 0.2552, 0.1041], ["S", "8f", 0.1481, 0.4351, 0.6442]], "relaxed_in": "r²SCAN", "starting_structure": "a calculated one from the Alexandria database"}, "values": {"filled_shells": {"Ta 5d": {"electrons_per_atom": 3.5, "centre_eV": null, "lower_mark_eV": null, "upper_mark_eV": -1.2}, "S 3p": {"electrons_per_atom": 4.7, "centre_eV": -2.09, "lower_mark_eV": -4.0, "upper_mark_eV": -0.4}}, "shares_within_0.3_eV_of_the_valence_band_top_percent": {"S 3p": 93, "Ta 5d": 5, "the rest": 2}, "shares_within_0.3_eV_of_the_conduction_band_bottom_percent": {"Ta 5d": 69, "S 3p": 23, "the rest": 8}, "shares_of_the_highest_filled_state_percent": {"S 3p": 94, "Ta 5d": 5, "the rest": 2}, "shares_of_the_lowest_empty_state_percent": {"Ta 5d": 75, "S 3p": 17, "the rest": 9}}, "ground_state": {"method": "r²SCAN", "program": "our DFT code", "energy_above_hull_meV_per_atom": 21, "magnetic_order": "none"}, "notes_on_the_results": {"notes": ["Part of Ta 5d lies far down, among the s bands, which pull its lower mark down to −9.9 eV, and can pull its centre too, which comes out at −3.50 eV, so neither is given as a value.", "The remaining notes are on the crystal's structure and ground state.", "The crystal lies 21 meV per atom above another structure of this formula, one from our own calculations in space group R-3."]}, "run_times": {"this_property": ["Our DFT code, r²SCAN single point with density of states (20 atoms, 36 k-points, 441-point k-mesh for the density of states): 33 s on 16 vCPUs (AMD EPYC)."]}}